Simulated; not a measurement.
{"formula": "NbVW6", "space_group": "Cmmm", "property": "electric field gradients and quadrupole couplings", "method": {"name": "r²SCAN", "program": "dft", "known_error": "In our tests on 74 crystals, 83 quadrupole couplings of various elements lay typically 10% from the measured ones, and within 25% four times in five, though small ones can be far off."}, "notes": ["The gradients are for atoms at rest. Vzz is the tensor's principal value of largest size. A coupling is the size of eQVzz/h, for the isotope's tabulated quadrupole moment Q (Stone, IAEA, INDC(NDS)-0833, 2021). A site's number counts its element's sites in the structure's order.", "Spin–orbit coupling is left out, which can move the gradients at and beside W. In our tests it moved some heavy elements' by next to nothing, and Bi's in Bi₂Se₃ by over half.", "We haven't compared a gradient at W1, W2 and W3 with measurement, so the known error doesn't cover it."], "caution": "Some of these results are doubtful; see the notes after them.", "values": {"sites": {"Nb": {"Vzz_1e21_V_per_m2": -0.57, "asymmetry": 0.19, "Vzz_axis": "along b", "isotope": "93Nb", "quadrupole_coupling_size_MHz": 4.41, "highest_NQR_line_MHz": 0.733}, "V": {"Vzz_1e21_V_per_m2": -1.0, "asymmetry": 0.27, "isotope": "51V", "quadrupole_coupling_size_MHz": 1.25, "highest_NQR_line_MHz": 0.266}, "W1": {"Vzz_1e21_V_per_m2": 7.91, "asymmetry": 0.85}, "W2": {"Vzz_1e21_V_per_m2": -7.34, "asymmetry": 1.0}, "W3": {"Vzz_1e21_V_per_m2": 2.19, "asymmetry": 0.03}}}, "structure": {"cell": {"a": 6.313, "b": 8.95, "c": 4.468}, "sites": [["Nb", "2a", 0, 0, 0], ["V", "2b", 0.5, 0, 0], ["W", "4e", 0.25, 0.25, 0], ["W", "4h", 0.2547, 0, 0.5], ["W", "4j", 0, 0.2514, 0.5]], "relaxed_in": "r²SCAN", "starting_structure": "a calculated one from the Alexandria database"}, "ground_state": {"method": "r²SCAN", "program": "dft", "energy_above_hull_meV_per_atom": 21, "magnetic_order": "none"}, "notes_on_the_results": {"notes": ["At Nb, a coarser mesh of k-points changes the gradient by 5%.", "By Löwdin's projections, Nb's d orbitals hold 4.43 electrons, and dxy + dx²−y² − (dxz + dyz)/2 − dz² is 0.00, with z along the axis of Vzz. These counts move charge from anions to cations, so they compare only between sites with like neighbours, and to about 0.03 electron. A positive imbalance makes Vzz more positive, but uneven p orbitals, which aren't counted, often outweigh it.", "At V, W1, W2 and W3, a coarser mesh of k-points may change the gradient by up to a quarter, or by 0.04 × 10²¹ V/m² where it is small.", "Where the asymmetry is near 1, Vzz's sign and axis say little.", "The remaining notes are on the crystal's structure and ground state.", "Another structure of this formula, one from OQMD in space group P4/mmm, lies 9 meV per atom below the crystal."]}, "run_times": {"this_property": ["r²SCAN single point with electric field gradients, 2 runs (8 atoms): 12 s (1,400 k-points) and 19 s (3,042 k-points) on 16 vCPUs (AMD EPYC).", "r²SCAN single point (8 atoms, 672 k-points): 26 s on 4 vCPUs (AMD EPYC).", "Together these used 10 vCPU-minutes."]}}